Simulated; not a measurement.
{"formula": "CaEuO(BO3)", "space_group": "Pnma", "property": "magnetic ordering temperature, exchange couplings and magnons", "method": {"name": "r²SCAN+U (U = 5.4 eV on Eu) linear response, with a classical Monte Carlo", "program": "The DFT code and UppASD 6.0.2", "known_error": "Our tests had too few crystals with such spins to give its error."}, "notes": ["These values belong to the calculated collinear order, which may well not be the real one, and another order would have others.", "The spins are turned slightly, with all the electrons free to relax, and the energy is mapped on E = −Σ J e·e over pairs of unit vectors, so a positive J favours parallel spins.", "The response is on a k-mesh of 48 points, with 292 empty bands and a smearing of 0.05 eV.", "The Curie–Weiss temperature is much rougher than an ordering temperature, and can have the wrong sign where couplings compete.", "With the same couplings, quantum spins S would have mean-field and Curie–Weiss temperatures (S + 1)/S times as large as these classical ones.", "The model leaves out the spins' dipolar energy, which matters where they order at a few kelvin.", "With a U the couplings and magnons may still be too strong. Classical spins order too low, which can hide that in the temperature.", "The remaining notes are on the crystal's structure and ground state.", "r²SCAN puts Eu's filled 4f levels too high, which narrows the gap of a compound of divalent Eu or closes it, and its volume can be 5% too small. It also binds trivalent Eu too weakly, by about 0.6 eV for each Eu atom beyond its usual error, in our test against measurement.", "Beside the open 4f shell of trivalent Ce, Eu or Yb, the gap in r²SCAN usually opens at the 4f levels, and was 4 to 8 times too narrow in our tests on five oxides.", "r²SCAN can choose the wrong magnetic order, or give one to a crystal that really has none."], "caution": "Some of these results are doubtful; see the notes after them.", "values": {"curie_temperature_K": null}, "structure": {"cell": {"a": 10.501, "b": 3.65, "c": 9.78}, "sites": [["Ca", "4c", 0.0809, 0.25, 0.1807], ["Eu", "4c", 0.1215, 0.25, 0.5818], ["B", "4c", 0.193, 0.25, 0.8692], ["O", "4c", 0.0008, 0.25, 0.3908], ["O", "4c", 0.0636, 0.25, 0.842], ["O", "4c", 0.2357, 0.25, 0.003], ["O", "4c", 0.2776, 0.25, 0.7598]], "relaxed_in": "r²SCAN", "starting_structure": "a guess, made by putting other elements into another crystal's structure, and relaxing or resizing it with learned potentials"}, "ground_state": {"method": "r²SCAN", "program": "dft", "energy_above_hull_meV_per_atom": 0, "magnetic_order": "ferromagnetic", "kind_of_order_is_decided_in_this_method": false}, "notes_on_the_results": {"notes": ["None of the figures below is given as a value, since its Eu has the moment of the trivalent ion, whose real orbital moment cancels its spin, so that the real crystal may lack the model's spins on Eu.", "In this calculation it is an insulator. Its spins are Eu 6.00 μB, with what they induce around them.", "The chief couplings in meV, each with the first atom's number of such neighbours: Eu–Eu +0.22 (2 at 3.52 Å), +0.12 (2 at 3.65 Å).", "All of one atom's couplings add up to: Eu +0.70 meV. The model fades them out between 7 and 14 Å, and each sum is of the faded ones, though the chief couplings are given whole.", "Cooled in UppASD, the model ends in a spiral or canted state, under 0.01 meV per spin below this order. That gain is 0.4% of the cooled state's energy. In that state the Eu–Eu pairs at 5.88 Å that are parallel in this order have a mean cosine of −0.99, and the Eu–Eu pairs at 7.19 Å that are parallel in this order have a mean cosine of −0.99.", "In a classical Monte Carlo (UppASD) the cooled state orders at 0.27 K, against 2.7 K in mean field. That state isn't the collinear order that was calculated. Its couplings of over a twentieth of the strongest join the spins only into chains. The Monte Carlo's figure then rests on what little holds the order together, and on the shape of the sample that was simulated, so it isn't given as a value. Whether and where the real crystal orders would also depend on quantum fluctuations and on the anisotropy, which is left out. The Curie–Weiss temperature is +2.7 K for these classical spins.", "In our tests this response put near neighbours' couplings up to about 4 meV too far in favour of the order that it started from. With couplings as weak as these, that can decide whether the order is stable, and raise its temperature and its magnons' energies and speeds.", "The remaining notes are on the crystal's structure and ground state.", "Its Eu has a moment of about 6 μB, which marks it as trivalent, or nearly so. The real trivalent ion has no moment in its ground state, since its orbital moment, which is left out here, cancels its spin. r²SCAN also puts its one empty majority-spin 4f level at or just above the Fermi level, which closes any real gap or makes it far too narrow.", "The magnetic order is undecided, since the lowest states are too close to rank with confidence.", "The gap depends on the order: in r²SCAN and on the same k-points, another state, with opposed spins and no net moment, has a gap that is 0.05 eV wider."]}, "run_times": {"this_property": ["r²SCAN+U single point (28 atoms, 40 k-points, spin-polarised, light settings): 12 s on 16 vCPUs (AMD EPYC).", "r²SCAN+U single point with exchange couplings (28 atoms, 48 k-points, spin-polarised): 9.8 min on 16 vCPUs (Intel Xeon).", "UppASD, classical Heisenberg Monte Carlo temperature scan with the model's ground state (4 spins and 224 couplings per cell, supercells of some thousands of spins): 24 s on 16 vCPUs (AMD EPYC).", "Together these used 2.8 vCPU-hours."]}}